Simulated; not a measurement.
{"formula": "YB3O6", "space_group": "Ibam", "property": "elastic stiffness", "method": {"name": "r²SCAN, from the stresses under strains of about 1% with the atoms relaxed, at 0 K", "program": "dft", "known_error": "In our tests of r²SCAN on semiconductors and insulators without moments, the bulk modulus was typically 6% from the measured one (167 crystals), and the shear modulus 4%, mostly too high (57)."}, "notes": ["The constants are the independent ones, in Voigt's notation, with x along a and y in the plane of a and b.", "The first three moduli are a polycrystal's, as Hill's means of Reuss's and Voigt's bounds, and they give the sound speeds and the Debye temperature. The hydrostatic bulk modulus is a single crystal's, in the limit of zero pressure. The minimum conductivity is Cahill's estimate of what vibrations alone would carry in the same solid fully disordered, at high temperature, and isn't the crystal's.", "An elastically stable crystal can still have unstable vibrations.", "The remaining notes are on the crystal's structure and ground state.", "The gap in r²SCAN is typically 20 to 30% too narrow, by our tests."], "values": {"bulk_modulus_GPa": 155, "shear_modulus_GPa": 64.0, "young_modulus_GPa": 169, "poisson_ratio": 0.32, "elastically_stable": true, "elastic_constants_GPa": {"C11": 217, "C12": 75.1, "C13": 72.0, "C22": 282, "C23": 151, "C33": 353, "C44": 113, "C55": 36.5, "C66": 31.3}, "density_g_per_cm3": 3.69, "hydrostatic_bulk_modulus_GPa": 149, "bulk_modulus_bounds_GPa": [149, 161], "shear_modulus_bounds_GPa": [54.9, 73.1], "universal_anisotropy_index": 1.7, "bulk_over_shear_modulus": 2.42, "young_moduli_along_x_y_z_GPa": [193, 209, 268], "linear_compressibilities_along_x_y_z_per_TPa": [3.52, 1.91, 1.3], "longitudinal_sound_speed_km_per_s": 8.07, "transverse_sound_speed_km_per_s": 4.17, "mean_sound_speed_km_per_s": 4.67, "debye_temperature_K": 649, "minimum_lattice_thermal_conductivity_W_per_m_K": 2.0}, "structure": {"cell": {"a": 6.062, "b": 8.327, "c": 7.759}, "sites": [["Y", "4a", 0, 0, 0.25], ["B", "4b", 0.5, 0, 0.25], ["B", "8j", 0.1199, 0.3142, 0], ["O", "8j", 0.0664, 0.1588, 0], ["O", "16k", 0.1529, 0.3997, 0.1519]], "relaxed_in": "r²SCAN", "starting_structure": "a calculated one from the Materials Project"}, "ground_state": {"method": "r²SCAN", "program": "dft", "energy_above_hull_meV_per_atom": 0, "magnetic_order": "none"}, "notes_on_the_results": {"notes": ["The remaining notes are on the crystal's structure and ground state.", "The crystal's relaxation began in space group C2/c with 20 atoms in the primitive cell, and ended within 0.03 Å of the higher symmetry of space group Ibam."]}, "run_times": {"this_property": ["r²SCAN relaxation in a fixed cell for the elastic constants, 9 runs (20 atoms, 100 k-points): from 6 s (1 step) to 25 s (6 steps) on 16 vCPUs (AMD EPYC), summing to 2.5 min."]}}